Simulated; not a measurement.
{"formula": "YAg(CO3)2", "space_group": "C2/c", "property": "relaxed structure and formation energy", "method": {"name": "r²SCAN", "program": "dft", "known_error": "On oxides and halides in our tests, it missed measured formation enthalpies by 0.07 eV per atom and volumes by 1% on average. Its competing phases and elements may have used any of our builds. Put on one zero, their energies agreed within 0.13 meV per atom in nine of ten, but about one magnetic run in fifty ended in another state."}, "notes": ["A learned potential took the relaxation's first steps, and DFT finished it. No distortion of lower symmetry was looked for, except any that an order of spins or orbitals brings, so the crystal may be unstable against one.", "The hull is built from a list of measured and predicted phases of these elements, in the same method. Most of those were relaxed by a learned potential and then loosely by DFT, which in a few left the potential's cell as it was.", "In our tests the cohesive energies of 22 transition metals missed by 0.4 eV per atom on average, and a compound carries its elements' errors in proportion.", "A label such as O1 counts that element's sites, in the structure's order.", "Our list of phases has no other structure of this formula, so none was compared.", "r²SCAN puts Cu's and Ag's filled d levels too high, so such a compound's gap is typically 0.8 to 1.5 eV too narrow, and can close."], "values": {"formation_energy_eV_per_atom": -1.949, "energy_above_hull_meV_per_atom": 9, "cohesive_energy_eV_per_atom": 5.87, "band_gap_eV": 3.63, "gap_is_direct": false, "least_direct_gap_eV": 3.64, "density_g_per_cm3": 4.28, "volume_Å3_per_atom": 12.29, "magnetic_order": "none", "dimensions_of_bonding": 3, "is_polar": false, "nearest_neighbours_Å": {"C–O": 1.26, "Ag–O": 2.23, "Y–O": 2.24}, "neighbours": {"Ag": "6 O (2 at 2.23, 2 at 2.81 and 2 at 2.98 Å, the nearest two 174° apart) [2 more O at 3.25 Å]", "Y": "8 O at 2.24 to 2.49 Å", "C": "3 O (1 at 1.26, 1 at 1.29 and 1 at 1.30 Å)", "O1": "1 C at 1.30 Å, 2 Y at 2.35 and 2.37 Å and 1 Ag at 2.98 Å", "O2": "1 C at 1.26 Å, 1 Y at 2.24 Å and 1 Ag at 2.81 Å", "O3": "1 C at 1.29 Å, 1 Ag at 2.23 Å and 1 Y at 2.49 Å"}, "shortest_distances_of_other_pairs_Å": {"Ag–C": 3.09, "Ag–Ag": 3.78, "Y–Y": 3.87, "Ag–Y": 3.98}, "lowest_mixture_of_other_formulas": [{"formula": "Y2(CO3)3", "space_group": "I2_13", "share_of_atoms": 0.7, "formation_energy_eV_per_atom": -2.433, "structure_is_by_analogy": true}, {"formula": "Ag2CO3", "space_group": "P2_1/m", "share_of_atoms": 0.3, "formation_energy_eV_per_atom": -0.85, "structure_is_from": "the Materials Project"}], "energy_above_that_mixture_meV_per_atom": 9}, "structure": {"cell": {"a": 9.583, "b": 8.234, "c": 7.195, "beta": 119.97}, "sites": [["Ag", "4e", 0, 0.0704, 0.25], ["Y", "4e", 0, 0.5873, 0.25], ["C", "8f", 0.239, 0.3642, 0.2792], ["O", "8f", 0.0932, 0.3753, 0.1169], ["O", "8f", 0.1537, 0.2151, 0.7327], ["O", "8f", 0.2364, 0.0565, 0.5526]], "relaxed_in": "r²SCAN", "before_relaxation": {"source": "a calculated one from the Alexandria database", "space_group": "C2/c", "cell": {"a": 9.456, "b": 8.73, "c": 7.282, "beta": 119.69}, "sites": [["Ag", "4e", 0, 0.0753, 0.25], ["Y", "4e", 0, 0.5863, 0.25], ["C", "8f", 0.2421, 0.3638, 0.278], ["O", "8f", 0.0958, 0.3858, 0.116], ["O", "8f", 0.1561, 0.2248, 0.7326], ["O", "8f", 0.2286, 0.0574, 0.5543]]}}, "notes_on_the_results": {"notes": ["Through its 6 O, Ag shares edges with 2 Y, and corners with 4 Y and 6 C. Through its 8 O, Y shares edges with 2 Ag, 2 Y and 2 C, and corners with 4 Ag and 4 C. Through its 3 O, C shares an edge with 1 Y, and corners with 3 Ag and 2 Y.", "The formation energy is relative to fcc Ag, hcp Y (ferromagnetic in r²SCAN, unlike the real metal; the moments lower that metal by about 40 meV per Y atom), graphite and O₂ molecules.", "The relaxed crystal is itself among the listed phases, one from Alexandria.", "No moments survive from a start with parallel spins.", "The band gap is indirect, from a point near k = (0.1, 0, 0.17) to Γ. At their nearest, the two edges' k-points lie 0.22 Å⁻¹ apart. The least direct gap lies at Γ. Here k is in the reciprocal axes of the conventional cell."]}, "run_times": {"relaxation_and_ground_state": ["The learned potential PET-MAD, first guess at the structure, which DFT may not use (20 atoms): 18 s on 4 vCPUs (AMD EPYC).", "r²SCAN single point (20 atoms, 36 k-points, spin-polarised): 15 s on 4 vCPUs (AMD EPYC).", "r²SCAN single point (20 atoms, 175 k-points): 11 s on 16 vCPUs (AMD EPYC).", "r²SCAN relaxation (20 atoms, 36 k-points, 7 steps): 12 s on 16 vCPUs (AMD EPYC).", "r²SCAN single point with band energies (20 atoms, 36 k-points, bands at 107 k-points): 13 s on 16 vCPUs (AMD EPYC).", "r²SCAN single point with band energies (20 atoms, 36 k-points, bands at 23 k-points): 14 s on 4 vCPUs (AMD EPYC).", "Together these used 13 vCPU-minutes."]}}